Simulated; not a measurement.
{"series": "Core levels after a step on bare Rh(111): HY dissociates at a bond to H", "what_changes": "the molecule HY", "about": "These values are gathered from the members' own records, and the series may have further members that aren't given here. A pair of members is compared in the methods that have both. The methods disagree on it if two put it in opposite orders, each by more than any stated margin, and it's otherwise too close to tell if one is within that margin. Signs are counted likewise. A percentage is null where the mean size is within the margin. Agreement between methods doesn't show that they're right.", "quantities": [{"quantity": "shift from the substrate's own line, of a surface atom that the species has changed, in eV", "methods_and_checks": ["Plane-wave PAW DFT in VASP 6.6.1, as the difference of total energies with and without a core hole, corrected on a surface for the hole's periodic images. Each functional takes the same structure, which r²SCAN+rVV10 in our DFT code relaxed, mostly from a learned potential's proposal. Each element's binding energies are tied to one measured line, so the functionals' agreement on their size shows little, and it's their changes between members that test them. The runs have a frozen core, and on our test molecules r²SCAN's 2p shifts of Al, Si, P and S were on average 6 to 7% larger than all-electron PySCF's, by up to 0.6 eV, and some metals' were off by as large a share or more. A small shift whose initial- and final-state parts nearly cancel can be off by a larger one. A member with unlike atoms of an element gives the sort that its note names. Unless the quantity names an element, that atom can be of another element from one member to the next, as the one that binds comes first. Outside metals each face has its own zero, its vacuum level, so a change of binding energy between faces includes that of their potentials, and spectra wouldn't show it as it stands. Members can differ in their site and coverage, and their own records have the known errors."], "members": [{"member": "H₂O", "note": "3d5/2 of surface Rh bonded to 9 Rh, and to O of the species", "r²SCAN": -0.29, "RPBE": -0.3, "PBEsol": -0.29}, {"member": "NH₃", "note": "3d5/2 of surface Rh bonded to 9 Rh, and to N of the species", "r²SCAN": 0.01, "RPBE": -0.02, "PBEsol": -0.03}, {"member": "N₂H₄", "note": "3d5/2 of surface Rh bonded to 9 Rh, and to N of the species", "r²SCAN": -0.07, "RPBE": -0.1, "PBEsol": -0.1}], "agreement": {"margin": 0.1, "all methods": {"on_each_member's_sign": {"agree": 1, "disagree": 0, "too_close_to_tell": 2}, "on_each_pair's_order": {"agree": 2, "disagree": 0, "too_close_to_tell": 1}}, "RPBE against r²SCAN": {"on_each_member's_sign": {"agree": 1, "disagree": 0, "too_close_to_tell": 2}, "on_each_pair's_order": {"agree": 2, "disagree": 0, "too_close_to_tell": 1}, "mean_difference": -0.0233, "mean_absolute_difference_as_percent_of_the_mean_size": 18.9, "mean_absolute_difference_in_changes_between_members_as_percent_of_their_mean_size": 6.7}, "PBEsol against r²SCAN": {"on_each_member's_sign": {"agree": 1, "disagree": 0, "too_close_to_tell": 2}, "on_each_pair's_order": {"agree": 2, "disagree": 0, "too_close_to_tell": 1}, "mean_difference": -0.0233, "mean_absolute_difference_as_percent_of_the_mean_size": 18.9, "mean_absolute_difference_in_changes_between_members_as_percent_of_their_mean_size": 13.3}}}, {"quantity": "N 1s binding energy from the Fermi level, in eV", "methods_and_checks": ["Plane-wave PAW DFT in VASP 6.6.1, as the difference of total energies with and without a core hole, corrected on a surface for the hole's periodic images. Each functional takes the same structure, which r²SCAN+rVV10 in our DFT code relaxed, mostly from a learned potential's proposal. Each element's binding energies are tied to one measured line, so the functionals' agreement on their size shows little, and it's their changes between members that test them. The runs have a frozen core, and on our test molecules r²SCAN's 2p shifts of Al, Si, P and S were on average 6 to 7% larger than all-electron PySCF's, by up to 0.6 eV, and some metals' were off by as large a share or more. A small shift whose initial- and final-state parts nearly cancel can be off by a larger one. A member with unlike atoms of an element gives the sort that its note names. Unless the quantity names an element, that atom can be of another element from one member to the next, as the one that binds comes first. Outside metals each face has its own zero, its vacuum level, so a change of binding energy between faces includes that of their potentials, and spectra wouldn't show it as it stands. Members can differ in their site and coverage, and their own records have the known errors."], "members": [{"member": "NH₃", "note": "1s of N in NH2, bonded to 2 H, and to 2 Rh of the surface", "r²SCAN": 398.05, "RPBE": 398.12, "PBEsol": 398.2}, {"member": "N₂H₄", "note": "1s of N in H3N2, bonded to H and N, and to 2 Rh of the surface", "r²SCAN": 399.27, "RPBE": 399.31, "PBEsol": 399.45}], "agreement": {"margin": 0.1, "all methods": {"on_each_member's_sign": {"agree": 2, "disagree": 0}, "on_each_pair's_order": {"agree": 1, "disagree": 0}}, "RPBE against r²SCAN": {"on_each_member's_sign": {"agree": 2, "disagree": 0}, "on_each_pair's_order": {"agree": 1, "disagree": 0}, "mean_difference": 0.055, "mean_absolute_difference_as_percent_of_the_mean_size": 0.0, "mean_absolute_difference_in_changes_between_members_as_percent_of_their_mean_size": 2.5}, "PBEsol against r²SCAN": {"on_each_member's_sign": {"agree": 2, "disagree": 0}, "on_each_pair's_order": {"agree": 1, "disagree": 0}, "mean_difference": 0.165, "mean_absolute_difference_as_percent_of_the_mean_size": 0.0, "mean_absolute_difference_in_changes_between_members_as_percent_of_their_mean_size": 2.5}}}]}